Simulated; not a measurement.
{"defect": "C in place of Si (an antisite)", "place": "1.6 Å into the 4H-SiC from interface 2, the C face, (000-1), of 4H-SiC under SiO₂", "stack": "SiO₂ on the polar faces of 4H-SiC (model 3)", "series": ["C on the Si site of 4H-SiC in a stack of SiO₂ on the polar faces of 4H-SiC (model 3), by its depth at interface 2, the C face, (000-1), of 4H-SiC under SiO₂"], "model": "The clean cell has 280 atoms and is 11.1 × 11.1 Å in the plane. It repeats 15 Å of 4H-SiC and 12 Å of amorphous SiO₂, with no vacuum. In the plane the 4H-SiC has r²SCAN's lattice constant (a = 3.078 Å). The film is one small, fully bonded network of about 2.2 g/cm³, which stands in for the glass. Interface 1 has 11 Si–O bonds to the film, with one C adatom on a hollow between three Si (the H3 site). Interface 2 has six C–Si and three C–O bonds to the film. The cell is one of 48 networks that were annealed by switching bonds under a model of springs, with eight H atoms on chosen sorts of site. The learned potential PET-MAD relaxed the lowest, and r²SCAN chose among eight for a low energy, a clean gap, a small field in the channel and a usual density. The cell was aged until 47 anneals and pushes with PET-MAD proposed nothing that r²SCAN put 0.01 eV lower. r²SCAN then relaxed its atoms and its period. A real interface has many local structures, and this is only one.", "method": "Plane-wave PAW DFT in our DFT code, with waves that fade out about a cutoff of 510 eV and end at 561, the one k-point (¼, ¼, ¼) and 0.01 eV of Gaussian smearing. The meta-GGA r²SCAN and the screened hybrid HSE06 each relaxed all the atoms, at a fixed lattice. The learned potential PET-MAD, which knows no charge, relaxed 54 starts near this site and proposed 16 forms. Rough neutral single points, and then the relaxed states' orbitals, suggested which charges could be stable with the Fermi level between about -1.6 and 4.7 eV on HSE06's scale below. No charge past ±4 was tried, nor past ±2 in a cell that differs from the clean one only by an O atom or an added H. r²SCAN relaxed the likeliest forms, and some that were built by rule, with the charge +4, +3, +2, +1, 0, −1 or −2. In each charge that it held, it also relaxed any new form among the lowest two that another learned potential found from those forms and 32 or more distortions. That search had two rounds, whose starts and forms are counted together, repeats included. The second had more and other distortions, and handed up to twice as many forms to r²SCAN. HSE06 relaxed the lowest of them and further starts, with the charge +2, +1, 0, −1 or −2. Each charge's lowest state was then solved again, in every functional, with a free spin and a search for lower electronic states. A charge counts only if it stays at the defect. Its periodic images are removed by this study's own solution of Komsa and Pasquarello's model, with a Gaussian charge and a fitted dipole between layers of calculated permittivity, lined up at the far atoms. As a check, HSE06 relaxed each state again in a cell of twice the area, without that search. A layer's band edges are calculated apart, in the same functional on a k-mesh, and lined up by the potential at its inner atoms. They are the bulk material's, and lack a thin layer's confinement, though a monolayer's are those of the lone sheet. A crystal's have r²SCAN's shift from spin–orbit coupling, which nothing else has, and a glass's lie in the tails of its bands. No energy has vibrations or temperature.", "known_errors": "Against 10 measured levels of dangling bonds at Si and SiC under SiO₂, HSE06 was 0.58 eV off on average (28% of the gap). That failed our check, as it did no better between like cases than predicting no change. On Si its +1/0 levels were on average 0.31 eV too low (28%), and its 0/−1 levels 0.13 eV too high (12%). On SiC those of a C adatom over a second-layer C, which may not be the measured centre, were 2.01 eV too high (62%). On the hollow site, which was tried afterwards, its +1/0 level was 0.43 eV too low (13%), and its 0/−1 level 0.92 eV too high (28%). Against 46 measured levels of main-group defects in bulk crystals, placed in the middle of such stacks' channels, HSE06 gave a value for 43, and was 0.13 eV off on average (7% of the gap). That missed our marks, but beat predicting no change between like cases. Against 24 measured levels of transition metals placed likewise, HSE06 was 0.18 eV off on average (13% of the gap). That passed our check. Against 9 measured levels in insulators, which are less surely assigned, HSE06 gave a value for 7, and was 0.54 eV off on average (8% of the insulator's calculated gap), mostly too low. That missed our marks, but beat predicting no change between like cases. Against 36 measured valence offsets at insulators, HSE06 was 0.73 eV off on average (36% of their size), mostly too low. That missed our marks, but beat predicting no change between like cases. HSE06's isotropic hyperfine couplings were a median of 22% from 9 measured ones. That missed our marks, but beat predicting no change between like cases. This stack's HSE06 barrier for holes from 4H-SiC into amorphous SiO₂, at its (0001) face, is 0.30 eV (11%) under the median of 4 laboratories' measurements, which span 1.1 eV. This stack's HSE06 barrier for electrons from the valence edge of 4H-SiC into amorphous SiO₂, at its (0001) face, is 1.05 eV (18%) under one laboratory's measurement. A 4×4 k-mesh moved r²SCAN's formation energies of seven defects by up to 0.03 eV (about 1%) in a stack on Si that is 12 Å wide, and a Si vacancy's by 0.18 eV (about 5%) in one of 11 Å. The search for forms had one round unless the method says two, and it can miss a lower one, above all in a glass. After one round, a harder search put some charge over 0.1 eV lower in r²SCAN in 18 of 70 random defects, by 0.55 eV on average (19% of those formation energies) and up to 1.3. After two, a third round did so in 8 of 50 others, by 0.47 eV on average (23% of those formation energies) and up to 1.0. A state with fewer than two unpaired electrons had our DFT code's light search for lower electronic states, and its standard one lowered none of 180 such states. In 139 defects, VASP's r²SCAN levels on the same structures differed by 0.02 eV on average (0.8% of the first layer's HSE06 gap).", "notes": ["In HSE06 these atoms have left their sites in the clean stack, by up to 1.9 Å: in charge −2, O235. The energies and levels of such a charge include that rearrangement.", "At a level outside the gap of 4H-SiC, one of the two charges would in time give its carrier to those bands. It stays at the defect here, since this thin cell's gap is wider or its own atoms hold it."], "conventions": "Edges, levels and orbitals count from each functional's own valence edge of 4H-SiC, where that layer comes nearest to the defect. A formation energy has the Fermi level there, and exchanges atoms with graphite and Si. A solid element has its r²SCAN structure, a dense k-mesh, and no spin unless it's Cr, Mn, Fe, Co or Ni. Atoms keep their numbers in the clean stack. The near atoms' places count from the defect's centre, with z across the layers. Each is at its periodic image nearest that, so a bond may cross the cell's edge. An IAO charge is an atom's charge in our DFT code's intrinsic atomic orbitals. A distortion includes any shift of whole layers against each other, which so small a cell can exaggerate.", "the_site_in_the_clean_stack_in_HSE06": {"atoms": [{"atom": "Si16", "bonds_angstrom": ["C 1.789", "C 1.877", "C 1.886", "C 1.894"], "bond_angles_degrees": [99.2, 100.3, 104.7, 114.9, 117.4, 117.7], "iao_charge": 1.01}]}, "band_edges_eV": {"HSE06": {"4H-SiC": {"valence": 0.0, "conduction": 3.13}, "amorphous SiO₂": {"valence": -2.66, "conduction": 4.81}}, "HISS": {"4H-SiC": {"valence": 0.0, "conduction": 3.67}, "amorphous SiO₂": {"valence": -3.02, "conduction": 5.53}}, "TASK": {"4H-SiC": {"valence": 0.0, "conduction": 2.96}, "amorphous SiO₂": {"valence": -2.46, "conduction": 6.04}}, "r²SCAN": {"4H-SiC": {"valence": 0.0, "conduction": 2.6}, "amorphous SiO₂": {"valence": -2.23, "conduction": 4.13}}, "G₀W₀ from HSE06, in the bulk crystal, on HSE06's scale, with no like correction to the defect's levels": {"known_error": "G₀W₀'s edges aren't shown to be better than the hybrids'. It has no vertex terms or vibrations, its gap of Si is 1.41 eV, or 26% over the 1.12 measured at room temperature, and a start from r²SCAN made seven crystals' gaps 6 to 15% narrower.", "4H-SiC": {"valence": -0.68, "conduction": 3.01}}}, "lowest held charges as the Fermi level rises through the gap of 4H-SiC": {"HSE06": ["+2", "0"], "HISS": ["+2", "0"], "TASK": ["0", "−2"], "r²SCAN": ["0"]}, "charge_transition_levels": [{"charges": "+2/+1", "eV": {"HSE06": 0.15, "HISS": 0.4, "TASK": -0.08, "r²SCAN": -0.26}, "against 4H-SiC": {"in the gap": ["HSE06", "HISS"], "under the valence edge": ["TASK", "r²SCAN"]}, "in_HSE06": {"both_charges_can_be_the_lowest": false, "mass_weighted_distortion_angstrom_root_u": 3.8, "note": "The two charges differ in their bonds, so the distortion and any relaxation energy include that rebonding, which may have a barrier.", "from the edges of 4H-SiC, eV": {"over_valence": 0.15, "under_conduction": 2.99}, "from the edges of amorphous SiO₂, eV": {"over_valence": 2.81, "under_conduction": 4.67}, "at the fixed atoms of charge +2": {"vertical_level_eV": 0.99, "relaxation_energy_eV": 0.84}, "eV in a cell of twice the area": 0.15}}, {"charges": "+2/0", "eV": {"HSE06": 0.14, "HISS": 0.33, "TASK": -0.07, "r²SCAN": -0.14}, "against 4H-SiC": {"in the gap": ["HSE06", "HISS"], "under the valence edge": ["TASK", "r²SCAN"]}, "in_HSE06": {"both_charges_can_be_the_lowest": true, "mass_weighted_distortion_angstrom_root_u": 4.0, "note": "The two charges differ in their bonds, so the distortion and any relaxation energy include that rebonding, which may have a barrier.", "from the edges of 4H-SiC, eV": {"over_valence": 0.14, "under_conduction": 2.99}, "from the edges of amorphous SiO₂, eV": {"over_valence": 2.8, "under_conduction": 4.67}, "eV in a cell of twice the area": 0.15}}, {"charges": "+1/0", "eV": {"HSE06": 0.14, "HISS": 0.26, "TASK": -0.07, "r²SCAN": -0.02}, "against 4H-SiC": {"in the gap": ["HSE06", "HISS"], "under the valence edge": ["TASK", "r²SCAN"]}, "in_HSE06": {"both_charges_can_be_the_lowest": false, "mass_weighted_distortion_angstrom_root_u": 1.0, "from the edges of 4H-SiC, eV": {"over_valence": 0.14, "under_conduction": 2.99}, "from the edges of amorphous SiO₂, eV": {"over_valence": 2.8, "under_conduction": 4.67}, "at the fixed atoms of charge +1": {"vertical_level_eV": 0.83, "relaxation_energy_eV": 0.69}, "eV in a cell of twice the area": 0.15}}, {"charges": "0/−1", "eV": {"HSE06": 3.82, "HISS": 4.24, "TASK": 3.03, "r²SCAN": 3.09}, "against 4H-SiC": {"over the conduction edge": ["HSE06", "HISS", "TASK", "r²SCAN"]}, "in_HSE06": {"both_charges_can_be_the_lowest": false, "mass_weighted_distortion_angstrom_root_u": 5.3, "note": "The two charges differ in their bonds, so the distortion and any relaxation energy include that rebonding, which may have a barrier.", "from the edges of 4H-SiC, eV": {"over_valence": 3.82, "under_conduction": -0.69}, "from the edges of amorphous SiO₂, eV": {"over_valence": 6.48, "under_conduction": 0.99}, "at the fixed atoms of charge −1": {"vertical_level_eV": 1.07, "relaxation_energy_eV": 2.76}, "eV in a cell of twice the area": 3.88}}, {"charges": "0/−2", "eV": {"HSE06": 3.36, "HISS": 3.82, "TASK": 2.86, "r²SCAN": 2.83}, "against 4H-SiC": {"over the conduction edge": ["HSE06", "HISS", "r²SCAN"], "in the gap": ["TASK"]}, "in_HSE06": {"both_charges_can_be_the_lowest": true, "mass_weighted_distortion_angstrom_root_u": 9.9, "note": "The two charges differ in their bonds, so the distortion and any relaxation energy include that rebonding, which may have a barrier.", "from the edges of 4H-SiC, eV": {"over_valence": 3.36, "under_conduction": -0.23}, "from the edges of amorphous SiO₂, eV": {"over_valence": 6.02, "under_conduction": 1.45}, "eV in a cell of twice the area": 3.44}}, {"charges": "−1/−2", "eV": {"HSE06": 2.91, "HISS": 3.4, "TASK": 2.7, "r²SCAN": 2.57}, "against 4H-SiC": {"in the gap": ["HSE06", "HISS", "TASK", "r²SCAN"]}, "in_HSE06": {"both_charges_can_be_the_lowest": false, "mass_weighted_distortion_angstrom_root_u": 6.2, "note": "The two charges differ in their bonds, so the distortion and any relaxation energy include that rebonding, which may have a barrier.", "from the edges of 4H-SiC, eV": {"over_valence": 2.91, "under_conduction": 0.23}, "from the edges of amorphous SiO₂, eV": {"over_valence": 5.56, "under_conduction": 1.91}, "at the fixed atoms of charge −2": {"vertical_level_eV": 2.05, "relaxation_energy_eV": 0.86}, "eV in a cell of twice the area": 3.01}}], "U = E(q+1) + E(q−1) − 2E(q), in eV, by q": {"+1": {"HSE06": -0.01, "HISS": -0.15, "TASK": 0.02, "r²SCAN": 0.25}, "0": {"HSE06": 3.68, "HISS": 3.98, "TASK": 3.09, "r²SCAN": 3.1}, "−1": {"HSE06": -0.92, "HISS": -0.83, "TASK": -0.32, "r²SCAN": -0.52}}, "charge_states": [{"charge": "+2", "formation_energy_eV": {"HSE06": 1.39, "HISS": 1.2, "r²SCAN": 2.03}, "in_HSE06": {"net_spin_moment_mu_B": 0, "atoms": [{"atom": "C281", "bonds_angstrom": {"C31": 1.462, "C2": 1.491, "C1": 1.511}, "bond_angles_degrees": [112.1, 123.6, 123.7], "iao_charge": 0.1}], "new_bonds_angstrom": {"C1–C281": 1.51, "C2–C281": 1.49, "C31–C281": 1.46}, "largest_move_of_a_host_atom_angstrom": {"within 5 Å": 0.42, "beyond": 0.15}, "localised_orbitals": [{"eV": 0.73, "spin": "both", "filling": 0.0, "share_on_the_near_atoms": 0.77, "largest_shares": {"C11": 0.41, "O255": 0.14}}, {"eV": 1.66, "spin": "both", "filling": 0.0, "share_on_the_near_atoms": 0.77, "largest_shares": {"C281": 0.27, "C11": 0.1, "C2": 0.05, "C1": 0.05}}], "included_correction_for_periodic_images_eV": 0.43, "near_atoms_angstrom": {"C281": [-0.33, 0.3, 0.14], "C31": [-0.05, 0.06, 1.55], "C2": [0.26, 1.42, -0.65], "C1": [-1.41, -0.43, -0.64], "C11": [1.47, -1.44, -0.99], "Si197": [-0.56, -0.25, -2.27], "O235": [-0.02, 1.28, -2.03], "O255": [0.99, -0.99, -2.07], "Si47": [1.69, 0.53, 2.23], "Si52": [-0.44, -1.7, 2.3], "Si46": [-1.35, 1.29, 2.32], "Si30": [-2.04, -2.19, -0.11], "Si19": [2.09, 2.17, -0.27], "Si24": [-2.99, 0.77, -0.25], "Si17": [-0.95, 2.99, -0.16], "Si21": [0.82, -3.06, -0.23], "Si27": [3.12, -0.75, -0.29]}}, "change of HSE06's formation energy in a cell of twice the area, eV": -0.05, "higher_forms_without_the_electronic_search": {"HSE06": [{"eV_higher": 0.09, "net_spin_moment_mu_B": 0, "new_bonds_angstrom": {"C1–C31": 1.52, "C11–C31": 1.49, "C31–C281": 1.46, "Si46–C281": 1.94, "Si47–C281": 1.93, "Si52–C281": 1.95}, "broken_bonds_angstrom": {"C31–Si46": 2.92, "C31–Si47": 2.9, "C31–Si52": 2.63}}], "r²SCAN": [{"eV_higher": 0.09, "net_spin_moment_mu_B": 0, "new_bonds_angstrom": {"C1–C31": 1.53, "C11–C31": 1.5, "C31–C281": 1.47, "Si46–C281": 1.94, "Si47–C281": 1.93, "Si52–C281": 1.95}, "broken_bonds_angstrom": {"C31–Si46": 2.92, "C31–Si47": 2.9, "C31–Si52": 2.64}}, {"eV_higher": 0.18, "net_spin_moment_mu_B": 0, "new_bonds_angstrom": {"C1–C281": 1.53, "C11–C281": 1.5, "C31–C281": 1.47}}]}}, {"charge": "+1", "formation_energy_eV": {"HSE06": 1.54, "HISS": 1.6, "r²SCAN": 1.77}, "in_HSE06": {"net_spin_moment_mu_B": 1, "atoms": [{"atom": "C281", "bonds_angstrom": {"C31": 1.554, "C2": 1.601, "C1": 1.642, "C11": 1.677}, "bond_angles_degrees": [103.2, 103.3, 104.2, 112.5, 116.0, 116.1], "iao_charge": 0.02}], "new_bonds_angstrom": {"C1–C281": 1.64, "C2–C281": 1.6, "C11–C281": 1.68, "C31–C281": 1.55}, "largest_move_of_a_host_atom_angstrom": {"within 5 Å": 0.31, "beyond": 0.07}, "hirshfeld_spins": {"C2": 0.25, "O235": 0.2, "Si17": 0.09, "C11": 0.05}, "hyperfine_couplings_MHz": [{"atom": "O235", "isotope": "O-17", "isotropic": -22.4, "principal_values": [-96.7, 14.2, 15.3]}, {"atom": "C2", "isotope": "C-13", "isotropic": 18.1, "principal_values": [-15.4, -14.2, 83.9]}, {"atom": "Si17", "isotope": "Si-29", "isotropic": -15.2, "principal_values": [-48.3, 1.0, 1.7]}, {"atom": "C11", "isotope": "C-13", "isotropic": 12.2, "principal_values": [4.1, 4.7, 27.7]}], "localised_orbitals": [{"eV": 0.51, "spin": "down", "filling": 0.0, "share_on_the_near_atoms": 0.73, "largest_shares": {"C2": 0.24, "O235": 0.17, "Si17": 0.1, "Si19": 0.05}}], "included_correction_for_periodic_images_eV": 0.11, "near_atoms_angstrom": {"C281": [-0.03, -0.02, 0.01], "C31": [0.0, 0.0, 1.56], "C2": [0.32, 1.37, -0.72], "C11": [1.09, -1.08, -0.64], "C1": [-1.45, -0.46, -0.69], "Si197": [-0.56, -0.34, -2.3], "O235": [0.06, 1.24, -2.05], "O255": [0.84, -1.15, -2.05], "Si47": [1.7, 0.5, 2.25], "Si46": [-1.29, 1.23, 2.27], "Si52": [-0.42, -1.71, 2.31], "Si30": [-2.05, -2.19, -0.14], "Si24": [-2.93, 0.72, -0.26], "Si21": [0.81, -2.94, -0.18], "Si27": [2.96, -0.7, -0.25], "Si19": [2.11, 2.22, -0.27], "Si17": [-0.92, 2.98, -0.18]}}, "change of HSE06's formation energy in a cell of twice the area, eV": -0.04, "higher_forms_without_the_electronic_search": {"HSE06": [{"eV_higher": 0.12, "net_spin_moment_mu_B": 1, "new_bonds_angstrom": {"C1–C281": 1.52, "C2–C281": 1.51, "C31–C281": 1.48}}], "r²SCAN": [{"eV_higher": 0.14, "net_spin_moment_mu_B": 1, "new_bonds_angstrom": {"C1–C281": 1.53, "C2–C281": 1.52, "C31–C281": 1.48}}, {"eV_higher": 0.22, "net_spin_moment_mu_B": 1, "new_bonds_angstrom": {"C1–C281": 1.53, "C11–C281": 1.52, "C31–C281": 1.48}}, {"eV_higher": 2.44, "net_spin_moment_mu_B": 1, "new_bonds_angstrom": {"C1–C281": 1.55, "C2–Si197": 1.95, "C11–C281": 1.55, "Si17–O235": 1.67, "C31–C281": 1.48}, "broken_bonds_angstrom": {"C2–Si17": 2.71, "Si197–O235": 2.52}}]}}, {"charge": "0", "formation_energy_eV": {"HSE06": 1.68, "HISS": 1.86, "r²SCAN": 1.76}, "in_HSE06": {"net_spin_moment_mu_B": 0, "atoms": [{"atom": "C281", "bonds_angstrom": {"C31": 1.565, "C2": 1.642, "C11": 1.649, "C1": 1.653}, "bond_angles_degrees": [102.8, 103.9, 107.7, 112.4, 114.5, 114.6], "iao_charge": 0.03}], "new_bonds_angstrom": {"C1–C281": 1.65, "C2–C281": 1.64, "C11–C281": 1.65, "C31–C281": 1.57}, "largest_move_of_a_host_atom_angstrom": {"within 5 Å": 0.26, "beyond": 0.06}, "included_correction_for_periodic_images_eV": 0.0, "near_atoms_angstrom": {"C281": [0.0, 0.0, 0.0], "C31": [0.0, 0.01, 1.57], "C2": [0.3, 1.46, -0.69], "C11": [1.08, -1.08, -0.62], "C1": [-1.44, -0.44, -0.69], "Si197": [-0.51, -0.27, -2.3], "O235": [0.03, 1.28, -2.12], "O255": [0.83, -1.17, -2.05], "Si47": [1.7, 0.51, 2.24], "Si46": [-1.29, 1.24, 2.26], "Si52": [-0.42, -1.71, 2.3], "Si30": [-2.04, -2.17, -0.14], "Si24": [-2.92, 0.73, -0.27], "Si19": [2.07, 2.18, -0.3], "Si21": [0.8, -2.92, -0.18], "Si27": [2.95, -0.71, -0.26], "Si17": [-0.9, 2.91, -0.2]}}, "change of HSE06's formation energy in a cell of twice the area, eV": -0.04, "higher_forms_without_the_electronic_search": {"r²SCAN": [{"eV_higher": 1.31, "net_spin_moment_mu_B": 0, "new_bonds_angstrom": {"C1–C281": 1.66, "C2–C281": 1.65, "C11–Si197": 1.87, "C11–C281": 1.65, "Si27–O255": 1.62, "C31–C281": 1.57}, "broken_bonds_angstrom": {"C11–Si27": 2.69, "Si197–O255": 2.69}}, {"eV_higher": 2.6, "net_spin_moment_mu_B": 0, "new_bonds_angstrom": {"C1–C281": 1.65, "C2–Si197": 1.98, "C2–C281": 1.61, "C11–C281": 1.68, "Si17–O235": 1.61, "C31–C281": 1.58, "Si197–C281": 2.21}, "broken_bonds_angstrom": {"C2–Si17": 2.75, "Si197–O235": 2.59}}]}}, {"charge": "−1", "formation_energy_eV": {"HSE06": 5.51, "HISS": 6.1, "r²SCAN": 4.84}, "in_HSE06": {"net_spin_moment_mu_B": 1, "atoms": [{"atom": "C281", "bonds_angstrom": {"C2": 1.578, "C31": 1.589, "C11": 1.627, "C1": 1.646}, "bond_angles_degrees": [102.6, 108.2, 108.4, 109.0, 113.5, 114.8], "iao_charge": 0.06}, {"atom": "C2", "bonds_angstrom": {"C281": 1.578, "Si19": 1.864, "Si17": 1.868}, "bond_angles_degrees": [108.6, 120.0, 120.9], "iao_charge": -0.58, "iao_charge_in_the_clean_stack": -0.56}, {"atom": "O235", "bonds_angstrom": {"Si197": 1.557}, "iao_charge": -0.97, "iao_charge_in_the_clean_stack": -0.66}], "new_bonds_angstrom": {"C1–C281": 1.65, "C2–C281": 1.58, "C11–C281": 1.63, "C31–C281": 1.59}, "broken_bonds_angstrom": {"C2–O235": 2.59}, "largest_move_of_a_host_atom_angstrom": {"within 5 Å": 0.91, "beyond": 0.2}, "hirshfeld_spins": {"C2": 0.54, "O235": 0.17}, "hyperfine_couplings_MHz": [{"atom": "C2", "isotope": "C-13", "isotropic": 153.1, "principal_values": [88.3, 89.6, 281.5]}, {"atom": "O235", "isotope": "O-17", "isotropic": -43.1, "principal_values": [-103.9, -13.4, -12.1]}, {"atom": "C31", "isotope": "C-13", "isotropic": 32.9, "principal_values": [29.6, 29.8, 39.2]}, {"atom": "Si19", "isotope": "Si-29", "isotropic": 34.9, "principal_values": [32.0, 34.6, 38.1]}], "localised_orbitals": [{"eV": 1.36, "spin": "up", "filling": 1.0, "share_on_the_near_atoms": 0.84, "largest_shares": {"C2": 0.44, "O235": 0.26}}], "included_correction_for_periodic_images_eV": 0.11, "near_atoms_angstrom": {"C281": [0.0, 0.04, -0.01], "C31": [0.0, 0.02, 1.58], "C11": [1.06, -1.01, -0.67], "C2": [0.35, 1.5, -0.49], "C1": [-1.42, -0.4, -0.71], "O255": [0.84, -0.91, -2.08], "Si197": [-0.62, -0.16, -2.46], "Si47": [1.7, 0.52, 2.24], "Si52": [-0.42, -1.69, 2.29], "Si46": [-1.28, 1.25, 2.25], "Si30": [-2.04, -2.13, -0.18], "Si21": [0.79, -2.87, -0.23], "Si24": [-2.9, 0.74, -0.29], "Si27": [2.93, -0.68, -0.26], "Si17": [-0.88, 2.88, -0.25], "Si19": [2.07, 2.19, -0.28], "O235": [-0.61, 1.33, -2.9]}}, "change of HSE06's formation energy in a cell of twice the area, eV": 0.02, "higher_forms_without_the_electronic_search": {"r²SCAN": [{"eV_higher": 0.32, "net_spin_moment_mu_B": 1, "new_bonds_angstrom": {"C1–C281": 1.65, "C2–C281": 1.58, "C11–C281": 1.63, "C31–C281": 1.6, "Si200–O235": 1.89}, "broken_bonds_angstrom": {"C2–O235": 3.56}}, {"eV_higher": 0.49, "net_spin_moment_mu_B": 1, "new_bonds_angstrom": {"C2–C281": 1.56, "C11–C281": 1.55, "C31–C281": 1.53}}]}}, {"charge": "−2", "formation_energy_eV": {"HSE06": 8.41, "HISS": 9.5, "r²SCAN": 7.41}, "in_HSE06": {"net_spin_moment_mu_B": 0, "atoms": [{"atom": "C281", "bonds_angstrom": {"C2": 1.577, "C31": 1.605, "C11": 1.636, "C1": 1.645}, "bond_angles_degrees": [102.2, 107.1, 108.3, 111.8, 113.2, 113.5], "iao_charge": 0.07}, {"atom": "C2", "bonds_angstrom": {"C281": 1.577, "Si19": 1.822, "Si17": 1.823}, "bond_angles_degrees": [106.2, 117.3, 117.8], "iao_charge": -0.91, "iao_charge_in_the_clean_stack": -0.56}, {"atom": "O235", "bonds_angstrom": {"Si197": 1.61, "Si200": 1.837}, "bond_angles_degrees": [89.0], "iao_charge": -0.95, "iao_charge_in_the_clean_stack": -0.66}], "new_bonds_angstrom": {"C1–C281": 1.65, "C2–C281": 1.58, "C11–C281": 1.64, "C31–C281": 1.61, "Si200–O235": 1.84}, "broken_bonds_angstrom": {"C2–O235": 3.47}, "largest_move_of_a_host_atom_angstrom": {"within 5 Å": 1.94, "beyond": 0.21}, "localised_orbitals": [{"eV": 2.23, "spin": "both", "filling": 1.0, "share_on_the_near_atoms": 0.83, "largest_shares": {"C2": 0.56}}], "included_correction_for_periodic_images_eV": 0.36, "near_atoms_angstrom": {"C281": [0.0, 0.07, -0.05], "C31": [0.0, 0.02, 1.56], "C11": [1.07, -1.0, -0.68], "C1": [-1.42, -0.41, -0.72], "C2": [0.34, 1.5, -0.62], "O255": [0.88, -0.91, -2.1], "Si197": [-0.67, -0.47, -2.49], "Si47": [1.69, 0.53, 2.23], "Si52": [-0.42, -1.68, 2.28], "Si46": [-1.28, 1.26, 2.23], "Si19": [2.0, 2.17, -0.29], "Si30": [-2.05, -2.14, -0.17], "Si17": [-0.83, 2.85, -0.27], "Si21": [0.79, -2.87, -0.24], "Si24": [-2.91, 0.74, -0.31], "Si27": [2.93, -0.68, -0.27], "O235": [-1.08, 0.57, -3.65], "Si200": [-2.28, -0.67, -4.29]}}, "change of HSE06's formation energy in a cell of twice the area, eV": 0.12, "higher_forms_without_the_electronic_search": {"r²SCAN": [{"eV_higher": 0.28, "net_spin_moment_mu_B": 0, "new_bonds_angstrom": {"C1–C281": 1.66, "C2–C281": 1.57, "C11–C281": 1.65, "C31–C281": 1.62}, "broken_bonds_angstrom": {"C2–O235": 3.11}}, {"eV_higher": 1.16, "net_spin_moment_mu_B": 0, "new_bonds_angstrom": {"C2–C281": 1.58, "C11–C281": 1.57, "C31–C281": 1.58, "Si47–C281": 2.15}}]}}], "to_add_to_HSE06's_formation_energies_eV": {"with Si from 4H-SiC that is in equilibrium with the element C": -0.55, "with C from 4H-SiC that is in equilibrium with the element Si": 0.55}, "charges_tried_and_not_held": {"r²SCAN": {"+4": "a hole lay in the stack's own filled states, wholly or in part", "+3": "a hole lay in the stack's own filled states, wholly or in part"}}, "agreement_of_the_functionals": {"formation_energies_of_one_sign": "5 of 5"}, "run_times": ["r²SCAN relaxation in our DFT code, 33 runs (280 atoms): 40 to 1,124 s each on 16 vCPUs (AMD EPYC, AMD EPYC 9755, Intel Xeon, Intel Xeon 6975P-C).", "search of the defect's forms with the learned potential PET-MAD, 2 runs (280 atoms): 405 to 623 s each on 16 vCPUs (AMD EPYC).", "r²SCAN single point with a search for lower states in our DFT code, 6 runs (280 atoms): 90 to 455 s each on 16 vCPUs (AMD EPYC, Intel Xeon).", "r²SCAN rough single points on the proposed forms in our DFT code, 4 runs (280 atoms): 96 to 195 s each on 16 vCPUs (AMD EPYC, Intel Xeon).", "relaxations with a learned potential, and not DFT, 10 runs (280 atoms): 8 to 14 s each on one shared H100.", "HSE06 relaxation in our DFT code, 8 runs (280 atoms): 263 to 2,002 s each on 16 vCPUs (AMD EPYC, AMD EPYC 9755, Intel Xeon).", "HSE06 single point with a search for lower states in our DFT code (280 atoms): 31 s on one H200.", "HSE06 single point with a search for lower states in our DFT code, 10 runs (280 atoms): 456 to 1,164 s each on 32 vCPUs (AMD EPYC, Intel Xeon).", "HISS single point with a search for lower states in our DFT code, 5 runs (280 atoms): 498 to 1,534 s each on 32 vCPUs (AMD EPYC, Intel Xeon).", "HISS single point with a search for lower states in our DFT code (280 atoms): 70 s on one H200.", "TASK single point with a search for lower states in our DFT code, 6 runs (280 atoms): 89 to 611 s each on 16 vCPUs (AMD EPYC, Intel Xeon).", "HSE06 relaxation in our DFT code (560 atoms): 70 s on one H200.", "HSE06 relaxation in our DFT code, 5 runs (560 atoms): 36 to 74 s each on one H100."]}